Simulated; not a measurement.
{"formula": "Ba2Zn4GaSi3", "space_group": "P-4m2", "property": "vacancy", "of": {"defect": "Si vacancy", "site": ["Si", "1d", 0, 0, 0.5], "charge": 0}, "method": {"name": "r²SCAN supercell, relaxed in a fixed cell", "program": "dft", "known_error": "In 25 pure metals the vacancy's energy was 0.3 eV from the measured one on average and up to 1.1 eV off; no alloy or metallic compound was checked, and of magnetic compounds only two oxides, whose O vacancies were 0.3 and 0.9 eV too high."}, "notes": ["It is in a supercell of 50 atoms that repeats every 9.9 Å.", "Its cell was run without spin, so no moment was looked for.", "In the compound the chemical potential of Si is at most its element's, and wherever it is lower, the vacancy costs less by as much.", "An element's sites are numbered in the order in which the structure lists them."], "structure": {"cell": {"a": 4.416, "c": 10.658}, "sites": [["Ba", "2g", 0, 0.5, 0.2448], ["Zn", "1a", 0, 0, 0], ["Zn", "1b", 0.5, 0.5, 0], ["Zn", "2g", 0, 0.5, 0.6319], ["Ga", "1c", 0.5, 0.5, 0.5], ["Si", "1d", 0, 0, 0.5], ["Si", "2g", 0, 0.5, 0.8725]], "relaxed_in": "r²SCAN", "starting_structure": "a calculated one from the Alexandria database"}, "values": {"formation_energy_with_its_atom_put_in_its_element_eV": 0.55, "the_same_with_no_atom_moved_eV": 0.89, "element_as": "Si (space group Fd-3m)", "change_of_net_moment_muB": null}, "ground_state": {"method": "r²SCAN", "program": "dft", "energy_above_hull_meV_per_atom": 33, "magnetic_order": "none"}, "notes_on_the_results": {"notes": ["Of the sites that DFT relaxed, the cheapest is Si1.", "Relaxing moves the nearest atoms: 4 Zn by 0.18 Å outwards; 4 Ga by 0.02 Å outwards.", "A learned potential (PET-OMat) gave DFT its first guesses, and found no other low minimum by pushing the atoms around this vacancy. Also relaxed: Si2, 0.57 eV higher (its largest move is Zn's 0.50 Å and its shortest new contact is Ba–Zn at 3.58 Å). That comparison is only on the relaxation's coarser k-points."]}, "run_times": {"this_property": ["The learned potential PET-OMat, relaxations of a supercell with a vacancy (49 atoms, 2 defect positions): 44 s on 16 vCPUs (AMD EPYC).", "r²SCAN relaxation in a fixed cell, 4 runs (18 k-points): from 28 s (50 atoms, 5 steps) to 69 s (49 atoms, 5 steps) on 16 vCPUs, summing to 3.2 min.", "r²SCAN single point, 2 runs (10 atoms): 16 s (90 k-points) and 1.7 min (720 k-points) on 4 vCPUs (Intel Xeon).", "r²SCAN single point, 3 runs (49 atoms): from 15 s (18 k-points) to 6.9 min (144 k-points) on 16 vCPUs, summing to 7.7 min.", "Together these used 3.2 vCPU-hours.", "Its runs, timed or not, include those on the perfect crystal, but not any shared ones behind its element's energy."]}}